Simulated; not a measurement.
{"formula": "Pa4AmO10", "space_group": "R-3m", "property": "plasma frequency and Fermi velocity", "method": {"name": "r²SCAN", "program": "The DFT code and BoltzTraP2 26.3.1", "known_error": "In our tests on 28 metals, its plasma frequencies missed the measured ones by 13% in the median and were mostly too high, most of all in the magnets Fe and FeSn, at 1.7 and 2.6 times the measured."}, "notes": ["BoltzTraP2 interpolated the bands from 280 irreducible k-points. The sums over the Fermi surface are at 300 K, without spin–orbit coupling. The plasma frequency is Drude's, unscreened. All electrons are taken to have one mean free path λ, which isn't calculated. Correlations that make electrons heavier are left out.", "In reality an actinide's 5f bands are much changed by spin–orbit coupling and by correlation, which are left out, so these figures are only a rough guide wherever those bands reach the Fermi level.", "These are the figures of the magnetic order that is given, and can change much with that order.", "The remaining notes are on the crystal's structure and ground state.", "Nearly all the compounds of Am from which the hull is built are copies of like elements' compounds, so a missing competing phase is likelier than usual.", "Few compounds of Pa have been made, so a missing competing phase is likelier than usual.", "A partly filled 5f shell has several states in r²SCAN, and a calculation can end in one that is up to 0.1 eV per atom above the lowest, with another gap and another ranking of the magnetic orders. In our tests against measurement, r²SCAN bound trivalent americium too weakly, by about 0.8 eV for each Am atom, and tetravalent by 0.4. So it can make americium divalent where it really isn't.", "r²SCAN can give a metal moments that are too large, or that the real one lacks, and can choose the wrong order."], "caution": "The crystal's structure or ground state is in some doubt; see the notes after the results.", "structure": {"cell": {"a": 3.876, "c": 47.001}, "sites": [["Pa", "6c", 0, 0, 0.2002], ["Pa", "6c", 0, 0, 0.3996], ["Am", "3a", 0, 0, 0], ["O", "6c", 0, 0, 0.0535], ["O", "6c", 0, 0, 0.1503], ["O", "6c", 0, 0, 0.2496], ["O", "6c", 0, 0, 0.354], ["O", "6c", 0, 0, 0.4507]], "relaxed_in": "r²SCAN", "starting_structure": "a guess, made by putting other elements into another crystal's structure, with its cell estimated from like compounds, by learned potentials and a fit to DFT's volumes"}, "values": {"plasma_frequency_eV": 1.38, "rms_fermi_velocity_1e5_m_per_s": 1.46, "resistivity_times_mean_free_path_1e-16_ohm_m2": 43.2, "lowest_plasma_frequency_eV": 0.36, "highest_plasma_frequency_eV": 1.68, "resistivity_times_mean_free_path_along_best_axis_1e-16_ohm_m2": 30.0, "resistivity_times_mean_free_path_along_worst_axis_1e-16_ohm_m2": 361, "spin_polarisation_of_current_percent": -29}, "ground_state": {"method": "r²SCAN", "program": "dft", "energy_above_hull_meV_per_atom": 21, "magnetic_order": "ferrimagnetic", "kind_of_order_is_decided_in_this_method": false}, "notes_on_the_results": {"notes": ["The plasma frequency is 1.68 eV in the ab plane and 0.36 along c, with a root mean square of 1.38.", "The resistivity times λ is 30.0 × 10⁻¹⁶ Ω m² in the ab plane and 361 along c, with a harmonic mean of 43.2.", "The mean plasma frequency is 0.83 eV for the majority spin and 1.11 eV for the minority spin, which add in squares. In these sums the two spins have 0.31 and 0.15 states per eV and atom, with root-mean-square velocities of 1.06 and 2.05 × 10⁵ m/s. With one relaxation time, the current's spin polarisation is 29%, in favour of the minority spin.", "The remaining notes are on the crystal's structure and ground state.", "The crystal lies 21 meV per atom above another structure of this formula, one built by analogy in space group I4/m.", "The ground state's moments on protactinium and americium are the spins alone, without the orbital moments that spin–orbit coupling brings. The real moments on protactinium and americium, and their order, may be quite different, or they may vanish.", "The magnetic order is undecided, since the lowest states are too close to rank with confidence.", "r²SCAN puts the filled 5f levels of protactinium and americium too high and the empty ones too low, which can close a gap, and then makes its magnetic order unreliable. Such salts are usually insulators, so the real crystal may well have a gap.", "Spin–orbit coupling takes the ground state's density of states at the Fermi level from 0.50 to 0.78 per eV per atom. So large a change may come from a sharp peak, and is then unreliable."]}, "run_times": {"this_property": ["r²SCAN single point with band energies, 5 runs (15 atoms, 800 k-points, spin-polarised): from 68 s (bands at 40 k-points) to 4.0 min (bands at 320 k-points) on 16 vCPUs (Intel Xeon), summing to 11 min.", "BoltzTraP2, band interpolation and Boltzmann transport, 3 runs (15 atoms, 19 bands): from 4 s (40 irreducible k-points) to 5 s (280 irreducible k-points) on 4 vCPUs (AMD EPYC), summing to 14 s.", "Together these used 3.0 vCPU-hours."]}}